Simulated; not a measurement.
{"title": "Selective deposition: a molecule's loss from a full layer of BuPO₃H₂ [butylphosphonic acid] on bare C54-TiSi₂(001), by H₂O [water]", "notation": "A star marks what is bound to the surface. Where an atom or a bond is called the face's, it may be the layer's.", "scope": "Only a few sorts of loss were searched, and “the by-product” is whatever leaves the layer. The co-reactant has to react within the layer. Any that splits elsewhere on the metal and diffuses in is left out. No other isomer of what leaves was searched.", "series": [{"series": "Selective deposition: a molecule's loss from a layer of BuPO₃H₂ [butylphosphonic acid] on each surface, by H₂O [water]", "what_changes": "the surface"}, {"series": "Selective deposition: a molecule's loss from a layer of each inhibitor on bare C54-TiSi₂(001), by H₂O [water]", "what_changes": "the inhibitor"}, {"series": "Selective deposition: a molecule's loss from a layer of BuPO₃H₂ [butylphosphonic acid] on bare C54-TiSi₂(001), by each co-reactant", "what_changes": "the co-reactant"}], "method": {"slab": "The slab was cut from the bulk crystal, with 4 atomic layers. The lowest 2 are held at the bulk's places. It carries a layer of PC₄H₁₀O₃ and H from BuPO₃H₂, held by O–Ti bonds (BuPO₃H₂ → PC₄H₁₀O₃* + H*), with 6 in the cell, or 3.8 per nm². Learned potentials proposed that packing, and it's full by our own criterion. For each sort of loss up to three molecules were tried, from the half that the potential finds better held (or the nearest pairs, for a disulfide), and the easiest is given. A weaker one may go sooner, and the last ones later. For this record DFT relaxed all but the 48 held atoms of the slab's 210 (Ti₃₂Si₆₄P₆C₂₄H₆₆O₁₈), in a periodic cell of 12.55 by 12.62 Å at 98° (1.57 nm²) that is 30 Å high.", "dft": "Plane-wave PAW DFT, with a cutoff of 540 eV (around which the plane waves fade out), a 2×2 mesh of k-points shifted from Γ by 0.5 and 0.5 of a step, Gaussian smearing of 0.2 eV and a dipole correction. Each gas is one molecule in a box, at the same cutoff. Structures were converged on r²SCAN+rVV10's own forces, to 0.03 eV/Å unless a doubt says otherwise, by our optimiser, in which a learned potential only chooses the next point. Each energy is then a single point with a search for lower electronic states, magnetic ones included. The values in optB88-vdW, rev-vdW-DF2 and RPBE are such single points on r²SCAN+rVV10's structures, and not those methods' own minima or saddles. RPBE has no dispersion term, so can put a state that dispersion binds, as it does a large adsorbed molecule, far too high.", "search_for_poses": "The bound state is the lowest unreacted one that the searches for reactions met, so only places near the reacting sites were tried.", "search_for_reactions": "The sorts of reaction were chosen by rule, from the molecule's groups and the face's sites. Each was searched with the potential PET-MAD (PET-MAD-S 1.6, learned from r²SCAN without spin), with D3(BJ) added, from many docked starts at a few sites of each kind, by climbing from half-made bonds and by driving them. DFT followed the likeliest paths of the likeliest sorts, going by their tops and by how firmly their products are held. A product is its own path's, and a lower one may lie at another site. A saddle has a negative curvature in DFT, and was followed down on both sides. No barrier was searched for between the gas, the bound state and a path's own start. A lower path, or another reaction altogether, may exist.", "warnings": "The optimiser's points go through the program's interface for dynamics, which can warn of a trajectory's energy whenever the search jumps to an unrelated structure. A real change of electronic state at a given structure shows against its single point, and is then listed as a doubt.", "states": "All of these are r²SCAN+rVV10's, unless a key names another method. An atom's number is its place in the cell, and a bonded neighbour is any atom within about 1.3 times the sum of the covalent radii, which at a saddle can be a mere contact. Energies count from the surface before the step, with any arriving gas far away. An imaginary wavenumber is from DFT's curvature along a direction that the optimiser's model gave, so its size is a lower limit. Where a molecule has no bound empty level, its LUMO is a state of its box. A d band's centre is taken from 10 eV below the Fermi level to 5 eV above. The dipole is the whole cell's, and is positive where its positive end is on top. Lists of vibrations hold the other atoms still, and so can give a smaller imaginary one. Positions are those of the molecule and the atoms that hold it, with the vacuum along +z."}, "known_errors": ["This method's transition states missed our check against measurements: r²SCAN+rVV10 put 18 of 19, mostly of small molecules on silicon and metals, lower against the gas than experiments do, and was off by 0.38 eV on average (76% of their mean size, or 3.7 decades in a rate at 250 °C), and rev-vdW-DF2 by 0.30 eV (59%). A second check judged r²SCAN+rVV10's mean errors by pass marks that we fixed beforehand. Its measurements are mostly of small molecules, and its desorptions mostly of weakly bound ones, near 200 K. The 55 free-energy barriers to desorption from metals were 22% off, mostly too high, which passes, but is no better than guessing one value for all (rev-vdW-DF2 was 30% off, mostly too low, and misses). Without Au and Ag r²SCAN+rVV10's error is 32%, which would miss. The 31 on bare oxides and graphite were 18% off, which passes (rev-vdW-DF2 was 29% off, and misses). The 20 prefactors of desorption were 1.5 decades off, mostly too high, which only just passes, but is no better than guessing one value for all. The 16 free-energy barriers to a first reaction on metals were 26% off, mostly too low, which misses (rev-vdW-DF2 was 26% off, mostly too low, and misses). The 14 free-energy barriers to a layer's decomposition on metals were 51% off, mostly too high, which misses, and is no better than guessing one value for all (rev-vdW-DF2 was 50% off, and misses). The worst was four times too high, in a perfect layer that left its fragments no free site, and 3 more layers gave no value. The 10 chances that a precursor reacts at a collision were 4.2 decades off, too high in 8, which misses, and is no better than guessing one value for all (rev-vdW-DF2 was 4.0 decades off, too high in 8, and misses). About half of those references are our estimates from the dose that saturates a face, whereas the calculation is for its best site. The 12 chances that H₂ or CH₄ reacts at a collision with a metal were 1.6 decades off, too high in 12, which passes (rev-vdW-DF2 was 1.0 decades off, too high in 10, and passes). The 43 full layers' densities were 27% off, which misses. On metals the outcome was right for 42 of 43 molecules that react on heating, and 18 of 27 that leave whole, which misses. Another 5 of its slowest cases hadn't ended. No rate was checked for a precursor of Mo, Ru or Hf, on a native oxide, or for any precursor on a layer.", "Outside the rates, energies are electronic ones, extrapolated to no smearing, with no zero-point, thermal or entropy terms and no spin–orbit coupling. They hold for this slab and coverage, and the slab's size wasn't varied for this case.", "The layer is one small, perfect patch, and its neighbours' rearranging adds noise to every energy. A molecule beside a gap, a step or an earlier loss may go much sooner. One that has made further bonds to the face or to its neighbours, which this layer leaves out, may go much later.", "These are calculated steps on ideal slabs, and no forecast of whether or where a film grows, even where the methods agree. A rule that we built on such steps called 22 of 50 published cases of selective deposition rightly (44%), where always saying “no selectivity” gets 25.", "The TiSi₂(001) slab isn't in its lowest form. The values here count from the slab as it was prepared, unless they say otherwise. We didn't test whether a state has taken a lower form."], "doubts": ["Some of these results are doubtful; see the notes after them."], "binding": {"value": {"quantity": "adsorption energy, which is negative where it binds. With its sign turned it's the barrier to desorption, if none lies in the way of adsorption", "eV": {"r²SCAN+rVV10": -0.93, "optB88-vdW": -0.77, "rev-vdW-DF2": -0.71, "RPBE": 0.2}, "agreement": "The slab's 3 methods with dispersion agree on the sign, and span 0.22 eV, or 24% of r²SCAN+rVV10's value. RPBE, without dispersion, has the opposite sign to r²SCAN+rVV10."}, "held_by": "1 bond between its O and the face's Ti and 2 hydrogen bonds between its H and the face's O", "shortest_distances_Å": {"its O to the face's Ti": 2.13, "its H to the face's O": 1.62}, "its_most_stretched_bond": "O–H, by 4%", "states": {"the surface alone": {"bonded_neighbours_Å": {"Ti78": "H115 1.94, O121 2.00, 8 Si at 2.59 to 3.15", "O142": "P139 1.48"}, "bader_charges_e": {"Ti78": 1.49, "O142": -1.55}, "work_function_eV": 3.43, "d_band_centres_from_the_fermi_level_eV": {"Ti78": 0.42}, "dipole_e_Å": 0.39}, "the free molecule": {"bonded_neighbours_Å": {"O211": "H212 0.96, H213 0.96", "H213": "O211 0.96"}, "bader_charges_e": {"O211": -1.13, "H213": 0.57}, "homo_lumo_gap_eV": {"r²SCAN+rVV10": 7.22}}, "the bound molecule": {"bonded_neighbours_Å": {"Ti78": "O211 2.13, 8 Si at 2.51 to 3.06", "O142": "P139 1.51", "O211": "H212 0.97, H213 1.00, Ti78 2.13", "H213": "O211 1.00"}, "bader_charges_e": {"Ti78": 1.36, "O142": -1.54, "O211": -1.26, "H213": 0.66, "sum over the atoms from the gas": 0.01}, "work_function_eV": 3.21, "dipole_e_Å": 0.58}}, "vibrations": {"method": "r²SCAN+rVV10, harmonic, with imaginary wavenumbers written as negative", "moving_atoms": "H3O3", "zero_point_energy_less_the_reactants_eV": 0.13, "wavenumbers_per_cm": [3682, 3041, 2061, 1608, 939, 861, 848, 749, 706, 634, 497, 424, 388, 322, 314, 286, 232, 192]}, "positions_Å": "Ti78 8.68 0.86 12.44; P139 6.15 3.33 15.36; O142 6.05 1.83 15.40; O211 8.28 0.78 14.53; H212 8.45 -0.12 14.86; H213 7.39 1.10 14.85"}, "reactions": [{"sort": "the group's replacement by the co-reactant", "equation": "C₄H₁₀O₃P* + H₂O → BuPO₃H₂ + OH*", "reacting_bonds": {"where_the_path's_search_began": "at a TiH bonded to one O, seven Si and two Ti, for the third molecule that was tried", "bonds_to_form": ["H212–O121"], "bonds_to_break": ["O211–H212"], "pairs_that_the_search_drew_together": ["O211–Ti78"], "bonds_free_to_break_or_stay": ["O121–Ti78", "O122–Ti73"]}, "outcome": "Two saddles were found on the path.", "doubts": ["Some of these results are doubtful; see the notes after them."], "values": [{"quantity": "barrier, from the bound molecule to the highest saddle", "eV": {"r²SCAN+rVV10": 0.94, "optB88-vdW": 0.86, "rev-vdW-DF2": 0.89, "RPBE": 0.65}, "agreement": "The slab's 3 methods with dispersion span 0.08 eV, or 9% of r²SCAN+rVV10's value."}, {"quantity": "energy of the highest saddle, from the reactants apart", "eV": {"r²SCAN+rVV10": 0.01, "optB88-vdW": 0.08, "rev-vdW-DF2": 0.17, "RPBE": 0.85}, "agreement": "The slab's 3 methods with dispersion agree on the sign, and span 0.16 eV."}, {"quantity": "reaction energy with all the products on the surface, from the reactants apart", "eV": {"r²SCAN+rVV10": -0.13, "optB88-vdW": -0.06, "rev-vdW-DF2": 0.03, "RPBE": 0.74}, "agreement": "The slab's 3 methods with dispersion lie on both sides of zero, and span 0.16 eV, or 123% of r²SCAN+rVV10's value. RPBE, without dispersion, has the opposite sign to r²SCAN+rVV10."}, {"quantity": "reaction energy with the by-product in the gas, from the reactants apart"}, {"quantity": "desorption energy of the by-product, which includes the surface's relaxation afterwards, with no barrier searched for", "eV": {"optB88-vdW": 2.99, "rev-vdW-DF2": 2.64, "RPBE": 0.23}}], "notes": ["Where two minima follow each other on the path, the saddle between them wasn't located. They can differ in conformation or in bonding."], "states": [{"state": "the path's start", "is": "a minimum", "energy_eV": -0.4, "lengths_Å": {"H212–O121": 2.13, "O211–H212": 0.97, "O211–Ti78": 4.5, "O121–Ti78": 2.03, "O122–Ti73": 1.98}}, {"state": "saddle 1", "is": "a saddle", "energy_eV": -0.04, "lengths_Å": {"H212–O121": 2.17, "O211–H212": 0.97, "O211–Ti78": 3.95, "O121–Ti78": 2.31, "O122–Ti73": 1.96}, "angles_deg": {"O211–H212–O121": 137, "Ti78–O121–H212": 94}, "imaginary_wavenumber_per_cm": 92, "bonded_neighbours_Å": {"Ti73": "O122 1.96, 8 Si at 2.62 to 2.84", "Ti78": "H115 1.92, O121 2.31, 8 Si at 2.55 to 3.01", "O121": "P120 1.57, Si86 2.10, Ti78 2.31", "O122": "P120 1.54, Ti73 1.96", "O211": "H213 0.96, H212 0.97", "H212": "O211 0.97"}, "bader_charges_e": {"Ti73": 1.42, "Ti78": 1.36, "O121": -1.58, "O122": -1.5, "O211": -1.19, "H212": 0.59}, "work_function_eV": 3.49, "dipole_e_Å": 0.33, "other_bonds_since_the_reactants": "Si86–O121 formed"}, {"state": "intermediate 1", "is": "a minimum", "energy_eV": -0.56, "lengths_Å": {"H212–O121": 2.45, "O211–H212": 0.97, "O211–Ti78": 2.2, "O121–Ti78": 3.16, "O122–Ti73": 1.99}, "other_bonds_since_the_reactants": "Si86–O121 formed"}, {"state": "intermediate 2", "is": "a minimum", "energy_eV": -0.93, "lengths_Å": {"H212–O121": 2.69, "O211–H212": 0.97, "O211–Ti78": 2.13, "O121–Ti78": 2.99, "O122–Ti73": 1.99}, "bonded_neighbours_Å": {"Ti73": "O122 1.99, 8 Si at 2.59 to 2.87", "Ti78": "O211 2.13, 8 Si at 2.51 to 3.06", "O121": "P120 1.56, Si86 1.80", "O122": "P120 1.53, Ti73 1.99", "O211": "H212 0.97, H213 1.00, Ti78 2.13", "H212": "O211 0.97"}, "bader_charges_e": {"Ti73": 1.41, "Ti78": 1.36, "O121": -1.64, "O122": -1.51, "O211": -1.26, "H212": 0.62}, "work_function_eV": 3.21, "dipole_e_Å": 0.58, "other_bonds_since_the_reactants": "Si86–O121 formed, and Ti78–H115 parted"}, {"state": "saddle 2", "is": "a saddle", "energy_eV": 0.01, "lengths_Å": {"H212–O121": 0.97, "O211–H212": 2.82, "O211–Ti78": 1.82, "O121–Ti78": 3.6, "O122–Ti73": 2.0}, "angles_deg": {"O211–H212–O121": 78, "Ti78–O121–H212": 57}, "imaginary_wavenumber_per_cm": 237, "bonded_neighbours_Å": {"Ti73": "O122 2.00, 8 Si at 2.62 to 2.79", "Ti78": "O211 1.82, 8 Si at 2.55 to 3.12", "O121": "H212 0.97, P120 1.56", "O122": "P120 1.52, Ti73 2.00", "O211": "H213 0.98, Ti78 1.82", "H212": "O121 0.97"}, "bader_charges_e": {"Ti73": 1.42, "Ti78": 1.52, "O121": -1.43, "O122": -1.53, "O211": -1.19, "H212": 0.61}, "work_function_eV": 3.3, "dipole_e_Å": 0.49, "other_bonds_since_the_reactants": "Ti78–H115 parted"}, {"state": "the path's end", "is": "a minimum", "energy_eV": -0.13, "lengths_Å": {"H212–O121": 1.01, "O211–H212": 3.76, "O211–Ti78": 1.82, "O121–Ti78": 3.6, "O122–Ti73": 2.01}, "bonded_neighbours_Å": {"Ti73": "O122 2.01, 8 Si at 2.61 to 2.83", "Ti78": "O211 1.82, 8 Si at 2.56 to 3.12", "O121": "H212 1.01, P120 1.56", "O122": "P120 1.51, Ti73 2.01", "O211": "H213 0.98, Ti78 1.82", "H212": "O121 1.01"}, "bader_charges_e": {"Ti73": 1.41, "Ti78": 1.52, "O121": -1.47, "O122": -1.53, "O211": -1.19, "H212": 0.66}, "work_function_eV": 3.13, "dipole_e_Å": 0.64, "other_bonds_since_the_reactants": "Ti78–H115 parted"}, {"state": "the surface after the step", "is": "a minimum", "lengths_Å": {"O211–Ti78": 1.82}, "bonded_neighbours_Å": {"Ti73": "8 Si at 2.54 to 2.76", "Ti78": "O211 1.82, 8 Si at 2.57 to 3.08", "O211": "H213 0.98, Ti78 1.82"}, "bader_charges_e": {"Ti73": 1.21, "Ti78": 1.53, "O211": -1.18}, "work_function_eV": 3.63, "dipole_e_Å": 0.21, "other_bonds_since_the_reactants": "Ti78–H115 parted"}, {"state": "the leaving gas", "is": "a molecule of PC₄H₁₁O₃", "lengths_Å": {"H212–O121": 0.96}, "bonded_neighbours_Å": {"O121": "H212 0.96, P120 1.60", "O122": "P120 1.47", "H212": "O121 0.96"}, "bader_charges_e": {"O121": -1.4, "O122": -1.54, "H212": 0.61}, "homo_lumo_gap_eV": {"r²SCAN+rVV10": 6.71}}], "vibrations_at_its_top": {"method": "r²SCAN+rVV10, harmonic, with imaginary wavenumbers written as negative", "moving_atoms": "C4H13O6P", "zero_point_energy_less_the_reactants_eV": 0.08, "wavenumbers_per_cm": [3504, 3457, 3100, 3087, 3070, 3049, 3027, 3018, 3013, 3005, 2992, 2502, 2127, 1497, 1488, 1483, 1470, 1424, 1396, 1380, 1337, 1330, 1305, 1290, 1241, 1220, 1114, 1111, 1071, 1064, 1038, 1028, 975, 970, 969, 949, 904, 896, 840, 787, 758, 755, 739, 714, 662, 632, 589, 497, 475, 448, 388, 339, 324, 315, 291, 285, 280, 267, 263, 223, 191, 176, 153, 144, 136, 120, 107, 94, 83, 64, 51, -265]}, "positions_Å": {"saddle 2": "Ti73 0.36 2.28 12.59; Ti78 -3.83 0.86 12.59; C116 -2.04 5.79 18.90; C117 -2.36 4.97 17.66; C118 -1.38 3.84 17.41; C119 -1.89 2.94 16.29; P120 -0.78 1.66 15.75; O121 -1.70 0.43 15.46; O122 0.05 2.10 14.56; O123 0.09 1.23 16.96; H124 -2.05 5.17 19.80; H125 -1.05 6.25 18.83; H126 -2.76 6.60 19.05; H127 -2.41 5.62 16.78; H128 -3.37 4.54 17.76; H129 -0.39 4.24 17.16; H130 -1.24 3.24 18.33; H131 -2.81 2.44 16.59; H132 -2.13 3.53 15.40; H133 0.42 0.27 16.76; O211 -4.23 0.85 14.36; H212 -1.58 -0.08 14.63; H213 -5.03 1.20 14.81", "the surface after the step": "Ti73 0.37 2.31 12.35; Ti78 -3.79 0.88 12.63; O211 -4.10 0.86 14.42; H213 -4.91 1.17 14.87"}, "notes_on_the_results": {"doubts": ["At saddle 2 none of the step's own bonds is clearly forming or breaking: each is either well beyond a bond's length or little changed by the unstable mode, in which H212 moves most. So it's either a very loose saddle or that of another motion on the way, such as a group's turning. Values that rest on it are this path's, and a better path may lie lower."]}}], "notes_on_the_results": {"doubts": ["This four-layer slab takes a slight (2×1) distortion, which is calculated and not a measured one.", "The layer is crowded, in that its weakest molecule gains 1.1 eV less than a lone one in r²SCAN+rVV10. Any one molecule's loss can relieve that, so a fast loss may only thin the layer.", "The face has rearranged under the bound molecule, in that 1 of its Ti–H and 1 of its Ti–O bonds parted. The binding includes that, and no barrier to it was searched for."]}, "run_times": ["r²SCAN+rVV10 relaxation, with the learned potential PET-MAD choosing the steps, 6 runs (194 to 213 atoms): 259 to 962 s each on 16 vCPUs (AMD EPYC, Intel Xeon).", "r²SCAN+rVV10 single point, with a search for lower electronic states, 12 runs (194 to 213 atoms): 1,049 to 3,770 s each on 16 vCPUs (AMD EPYC, Intel Xeon).", "r²SCAN+rVV10 relaxation of a molecule in the DFT code, with the learned potential PET-MAD choosing the steps, 2 runs (3 to 19 atoms): 14 to 83 s each on 8 vCPUs (AMD EPYC, Intel Xeon).", "r²SCAN+rVV10 single point of a molecule in the DFT code, with a search for lower electronic states, 2 runs (3 to 19 atoms): 15 to 115 s each on 8 vCPUs (AMD EPYC, Intel Xeon).", "search for the step's paths with the learned potential PET-MAD and D3(BJ) (213 atoms): 10,961 s on 32 vCPUs (Intel Xeon).", "r²SCAN+rVV10 search for saddles and their ends in the DFT code, with the learned potential PET-MAD choosing the steps (213 atoms): 16,179 s on 16 vCPUs (AMD EPYC).", "anneals by molecular dynamics, and relaxations with a learned potential, and not DFT (194 atoms): 48 s on one shared H100.", "rev-vdW-DF2 single point of a molecule in the DFT code, with a search for lower electronic states, 2 runs (3 to 19 atoms): 9 to 57 s each on 8 vCPUs (AMD EPYC, Intel Xeon).", "optB88-vdW single point of a molecule in the DFT code, with a search for lower electronic states, 2 runs (3 to 19 atoms): 16 to 61 s each on 8 vCPUs (AMD EPYC, Intel Xeon).", "RPBE single point of a molecule in the DFT code, with a search for lower electronic states, 2 runs (3 to 19 atoms): 6 to 34 s each on 8 vCPUs (AMD EPYC, Intel Xeon).", "rev-vdW-DF2 single point, with a search for lower electronic states (210 atoms): 1,335 s on 16 vCPUs (Intel Xeon).", "optB88-vdW single point, with a search for lower electronic states (210 atoms): 451 s on 16 vCPUs (AMD EPYC).", "RPBE single point, with a search for lower electronic states (210 atoms): 1,132 s on 16 vCPUs (Intel Xeon).", "rev-vdW-DF2 single points on 6 structures in the DFT code, with a search for lower electronic states (213 atoms): 8,691 s on 16 vCPUs (Intel Xeon).", "optB88-vdW single points on 6 structures in the DFT code, with a search for lower electronic states (213 atoms): 3,412 s on 16 vCPUs (Intel Xeon).", "RPBE single points on 6 structures in the DFT code, with a search for lower electronic states (213 atoms): 6,665 s on 16 vCPUs (Intel Xeon).", "r²SCAN+rVV10 force constants by finite differences in the DFT code, 11 runs (194 to 213 atoms): 2,512 to 9,205 s each on 16 vCPUs (AMD EPYC, Intel Xeon).", "r²SCAN+rVV10 force constants by finite differences in the DFT code, 2 runs (3 to 19 atoms): 57 to 784 s each on 8 vCPUs (AMD EPYC)."]}